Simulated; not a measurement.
{"formula": "W2Ru5ZnB2", "space_group": "P4/mbm", "property": "Bader charges", "method": {"name": "r²SCAN, with Bader's analysis of the density", "program": "our DFT code", "known_error": "In our tests on over 100 crystals, our DFT code's and VASP's mean charges of an element differed by 0.01 e in the median, and by about 0.3 e at most, in perchlorates, where our DFT code's match a calculation with all the electrons."}, "notes": ["Sites are numbered by element in the order of the structure's list, and are given only where an element's atoms differ by 0.05 e or more.", "A Bader charge is not an oxidation state: in a salt it's usually smaller, and in an alloy it also counts how the atoms share the space.", "Our own script averages the atoms' charges, and gives any maximum of the density on a bond between two like atoms of a non-metal or metalloid to those atoms.", "Electrons between the atoms, as in an electride, count as an atom's unless the density has a maximum there.", "The values leave out spin–orbit coupling."], "structure": {"cell": {"a": 9.235, "c": 2.896}, "sites": [["W", "4g", 0.1785, 0.6785, 0], ["Ru", "2c", 0, 0.5, 0.5], ["Ru", "8j", 0.0684, 0.2166, 0.5], ["Zn", "2a", 0, 0, 0], ["B", "4g", 0.3738, 0.8738, 0]], "relaxed_in": "r²SCAN", "starting_structure": "a calculated one from the Alexandria database"}, "values": {"mean_charges_e": {"W": 0.93, "Ru": -0.38, "Zn": 0.27, "B": -0.13}, "charges_of_unlike_sites_e": {"Ru1": -0.32, "Ru2": -0.39}, "mean_basin_volumes_Å3": {"W": 14.0, "Ru": 14.4, "Zn": 10.4, "B": 6.4}}, "ground_state": {"method": "r²SCAN", "program": "our DFT code", "energy_above_hull_meV_per_atom": 0, "magnetic_order": "none"}, "run_times": {"this_property": ["Our DFT code, r²SCAN single point with Bader charges (20 atoms, 352 k-points): 27 s on 16 vCPUs (AMD EPYC)."]}}